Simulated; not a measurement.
{"formula": "Sr2RhSbO6", "space_group": "P2_1/c", "property": "infrared spectrum", "method": {"name": "r²SCAN, from the harmonic vibrations at Γ and the Born charges", "program": "dft", "known_error": "In our tests of r²SCAN on 200 measured infrared and Raman lines of 41 crystals, half of the frequencies were within 1.6% and nine in ten within 7%, soft ones worst, but no intensity was compared with a measurement."}, "notes": ["By symmetry, the optical modes are 12Ag + 12Bg, seen in Raman spectra alone; and 17Au + 16Bu, seen in infrared spectra alone.", "Only a few kinds of bond are examined in naming a mode's motion, so it may also stretch others.", "The lines are at their harmonic, transverse frequencies. Stability away from Γ wasn't calculated. Intensities are areas, averaged over directions and for a mole of the formula as it's written. A relative one has the largest as 100, and is null where symmetry forbids the line. Brackets give the direction of the field that is absorbed. Only the main shares of the kinetic energy are given.", "The values leave out spin–orbit coupling."], "caution": "Some of these results are doubtful; see the notes after them.", "structure": {"cell": {"a": 5.649, "b": 5.61, "c": 9.743, "beta": 125.35}, "sites": [["Sr", "4e", 0.2438, 0.0292, 0.7491], ["Rh", "2a", 0, 0, 0], ["Sb", "2d", 0.5, 0, 0.5], ["O", "4e", 0.1867, 0.2125, 0.464], ["O", "4e", 0.253, 0.7211, 0.464], ["O", "4e", 0.3238, 0.0086, 0.255]], "relaxed_in": "r²SCAN", "starting_structure": "a calculated one from the Alexandria database"}, "values": {"infrared_active_lines": 33, "strongest_line_cm-1": 608, "its_intensity_km_per_mol": 1361, "total_intensity_km_per_mol": 8120, "highest_polar_longitudinal_frequency_cm-1": 698, "lines": [{"frequency_cm-1": 98, "symmetry": "Ag", "relative_intensity": null, "raman_active": true, "kinetic_energy": "Sr 75%, O 25%"}, {"frequency_cm-1": 100, "symmetry": "Au (∥ b)", "relative_intensity": 0, "raman_active": false, "kinetic_energy": "Sr 67%, Sb 16%"}, {"frequency_cm-1": 115, "symmetry": "Bu (⊥ b)", "relative_intensity": 0, "raman_active": false, "kinetic_energy": "Sr 70%, Sb 24%"}, {"frequency_cm-1": 117, "symmetry": "Bg", "relative_intensity": null, "raman_active": true, "kinetic_energy": "Sr 85%"}, {"frequency_cm-1": 122, "symmetry": "Au (∥ b)", "relative_intensity": 1, "raman_active": false, "kinetic_energy": "Sr 79%, Sb 15%"}, {"frequency_cm-1": 129, "symmetry": "Ag", "relative_intensity": null, "raman_active": true, "kinetic_energy": "O 51%, Sr 49%"}, {"frequency_cm-1": 135, "symmetry": "Bg", "relative_intensity": null, "raman_active": true, "kinetic_energy": "O 75%, Sr 25%"}, {"frequency_cm-1": 138, "symmetry": "Bg", "relative_intensity": null, "raman_active": true, "kinetic_energy": "O 74%, Sr 26%"}, {"frequency_cm-1": 146, "symmetry": "Bu (⊥ b)", "relative_intensity": 2, "raman_active": false, "kinetic_energy": "Rh 43%, O 22%, Sb 19%"}, {"frequency_cm-1": 149, "symmetry": "Au (∥ b)", "relative_intensity": 5, "raman_active": false, "kinetic_energy": "Sr 35%, Rh 32%, Sb 18%"}, {"frequency_cm-1": 151, "symmetry": "Ag", "relative_intensity": null, "raman_active": true, "kinetic_energy": "Sr 95%"}, {"frequency_cm-1": 158, "symmetry": "Bu (⊥ b)", "relative_intensity": 11, "raman_active": false, "kinetic_energy": "Sr 59%, Rh 18%, Sb 15%"}, {"frequency_cm-1": 159, "symmetry": "Bg", "relative_intensity": null, "raman_active": true, "kinetic_energy": "Sr 72%, O 28%"}, {"frequency_cm-1": 162, "symmetry": "Au (∥ b)", "relative_intensity": 7, "raman_active": false, "kinetic_energy": "Sr 55%, Rh 26%"}, {"frequency_cm-1": 165, "symmetry": "Bu (⊥ b)", "relative_intensity": 9, "raman_active": false, "kinetic_energy": "Sr 57%, Rh 17%"}, {"frequency_cm-1": 172, "symmetry": "Bg", "relative_intensity": null, "raman_active": true, "kinetic_energy": "Sr 76%, O 24%"}, {"frequency_cm-1": 181, "symmetry": "Au (∥ b)", "relative_intensity": 0, "raman_active": false, "kinetic_energy": "Sb 55%, Rh 31%"}, {"frequency_cm-1": 183, "symmetry": "Ag", "relative_intensity": null, "raman_active": true, "kinetic_energy": "Sr 68%, O 32%"}, {"frequency_cm-1": 206, "symmetry": "Ag", "relative_intensity": null, "raman_active": true, "kinetic_energy": "O 96%"}, {"frequency_cm-1": 212, "symmetry": "Au (∥ b)", "relative_intensity": 0, "raman_active": false, "kinetic_energy": "Rh 51%, O 32%, Sb 16%"}, {"frequency_cm-1": 230, "symmetry": "Bu (⊥ b)", "relative_intensity": 0, "raman_active": false, "kinetic_energy": "O 59%, Rh 17%"}, {"frequency_cm-1": 237, "symmetry": "Au (∥ b)", "relative_intensity": 8, "raman_active": false, "kinetic_energy": "O 85%"}, {"frequency_cm-1": 242, "symmetry": "Au (∥ b)", "relative_intensity": 1, "raman_active": false, "kinetic_energy": "O 89%"}, {"frequency_cm-1": 249, "symmetry": "Bu (⊥ b)", "relative_intensity": 13, "raman_active": false, "kinetic_energy": "O 89%"}, {"frequency_cm-1": 257, "symmetry": "Bu (⊥ b)", "relative_intensity": 22, "raman_active": false, "kinetic_energy": "O 74%, Rh 20%"}, {"frequency_cm-1": 276, "symmetry": "Ag", "relative_intensity": null, "raman_active": true, "kinetic_energy": "O 96%"}, {"frequency_cm-1": 276, "symmetry": "Au (∥ b)", "relative_intensity": 0, "raman_active": false, "kinetic_energy": "Rh 37%, Sb 26%, O 22%"}, {"frequency_cm-1": 284, "symmetry": "Au (∥ b)", "relative_intensity": 3, "raman_active": false, "kinetic_energy": "Rh 40%, Sb 30%, O 22%"}, {"frequency_cm-1": 284, "symmetry": "Bu (⊥ b)", "relative_intensity": 8, "raman_active": false, "kinetic_energy": "Sb 49%, Rh 39%"}, {"frequency_cm-1": 286, "symmetry": "Bu (⊥ b)", "relative_intensity": 10, "raman_active": false, "kinetic_energy": "Sb 49%, Rh 40%"}, {"frequency_cm-1": 290, "symmetry": "Ag", "relative_intensity": null, "raman_active": true, "kinetic_energy": "O 97%"}, {"frequency_cm-1": 297, "symmetry": "Au (∥ b)", "relative_intensity": 47, "raman_active": false, "kinetic_energy": "O 59%, Sb 38%"}, {"frequency_cm-1": 319, "symmetry": "Bg", "relative_intensity": null, "raman_active": true, "kinetic_energy": "O 90%"}, {"frequency_cm-1": 325, "symmetry": "Bu (⊥ b)", "relative_intensity": 2, "raman_active": false, "kinetic_energy": "O 36%, Sb 34%, Rh 23%"}, {"frequency_cm-1": 340, "symmetry": "Bg", "relative_intensity": null, "raman_active": true, "kinetic_energy": "O 97%"}, {"frequency_cm-1": 375, "symmetry": "Au (∥ b)", "relative_intensity": 0, "raman_active": false, "kinetic_energy": "O 84%"}, {"frequency_cm-1": 376, "symmetry": "Bg", "relative_intensity": null, "raman_active": true, "kinetic_energy": "O 97%"}, {"frequency_cm-1": 382, "symmetry": "Bu (⊥ b)", "relative_intensity": 44, "raman_active": false, "kinetic_energy": "O 79%"}, {"frequency_cm-1": 385, "symmetry": "Bu (⊥ b)", "relative_intensity": 30, "raman_active": false, "kinetic_energy": "O 88%"}, {"frequency_cm-1": 391, "symmetry": "Bu (⊥ b)", "relative_intensity": 42, "raman_active": false, "kinetic_energy": "O 87%"}, {"frequency_cm-1": 402, "symmetry": "Ag", "relative_intensity": null, "raman_active": true, "kinetic_energy": "O 100%"}, {"frequency_cm-1": 405, "symmetry": "Au (∥ b)", "relative_intensity": 0, "raman_active": false, "kinetic_energy": "O 78%"}, {"frequency_cm-1": 411, "symmetry": "Ag", "relative_intensity": null, "raman_active": true, "kinetic_energy": "O 99%"}, {"frequency_cm-1": 433, "symmetry": "Bg", "relative_intensity": null, "raman_active": true, "kinetic_energy": "O 99%"}, {"frequency_cm-1": 445, "symmetry": "Au (∥ b)", "relative_intensity": 9, "raman_active": false, "kinetic_energy": "O 76%"}, {"frequency_cm-1": 584, "symmetry": "Bu (⊥ b)", "relative_intensity": 7, "raman_active": false, "kinetic_energy": "O 93%", "motion": "stretches Sb–O and Rh–O"}, {"frequency_cm-1": 589, "symmetry": "Au (∥ b)", "relative_intensity": 88, "raman_active": false, "kinetic_energy": "O 92%", "motion": "stretches Sb–O and Rh–O"}, {"frequency_cm-1": 600, "symmetry": "Au (∥ b)", "relative_intensity": 24, "raman_active": false, "kinetic_energy": "O 93%", "motion": "stretches Rh–O and Sb–O"}, {"frequency_cm-1": 608, "symmetry": "Bu (⊥ b)", "relative_intensity": 100, "raman_active": false, "kinetic_energy": "O 93%", "motion": "stretches Sb–O and Rh–O"}, {"frequency_cm-1": 609, "symmetry": "Au (∥ b)", "relative_intensity": 2, "raman_active": false, "kinetic_energy": "O 93%", "motion": "stretches Rh–O and Sb–O"}, {"frequency_cm-1": 613, "symmetry": "Bu (⊥ b)", "relative_intensity": 98, "raman_active": false, "kinetic_energy": "O 94%", "motion": "stretches Rh–O and Sb–O"}, {"frequency_cm-1": 622, "symmetry": "Ag", "relative_intensity": null, "raman_active": true, "kinetic_energy": "O 100%", "motion": "stretches Rh–O and Sb–O"}, {"frequency_cm-1": 623, "symmetry": "Bg", "relative_intensity": null, "raman_active": true, "kinetic_energy": "O 100%", "motion": "stretches Rh–O and Sb–O"}, {"frequency_cm-1": 627, "symmetry": "Ag", "relative_intensity": null, "raman_active": true, "kinetic_energy": "O 100%", "motion": "stretches Rh–O and Sb–O"}, {"frequency_cm-1": 669, "symmetry": "Bg", "relative_intensity": null, "raman_active": true, "kinetic_energy": "O 100%", "motion": "stretches Rh–O and Sb–O"}, {"frequency_cm-1": 714, "symmetry": "Bg", "relative_intensity": null, "raman_active": true, "kinetic_energy": "O 100%", "motion": "stretches Sb–O and Rh–O"}, {"frequency_cm-1": 718, "symmetry": "Ag", "relative_intensity": null, "raman_active": true, "kinetic_energy": "O 100%", "motion": "stretches Sb–O and Rh–O"}]}, "ground_state": {"method": "r²SCAN", "program": "dft", "energy_above_hull_meV_per_atom": 19, "magnetic_order": "none"}, "notes_on_the_results": {"notes": ["The second strongest line, at 613 cm⁻¹, is 98% as strong as the strongest, so a small error could make them change places.", "The Born charges, as means over directions and each element's atoms, are 2.55 for Sr, 2.54 for Rh, 5.85 for Sb and −2.25 for O. A line's dipole needn't follow from the mean Born charges, since their principal values run from −3.67 to −1.44 for O.", "The remaining notes are on the crystal's structure and ground state.", "In our tests on compounds of Rh, Ir, Pd, Pt or Au with oxygen or a halogen, so narrow a gap in r²SCAN was typically 45 to 65% narrower than HSE06's, which may itself be too wide."]}, "run_times": {"this_property": ["r²SCAN DFPT Γ-point phonons, permittivity and Born charges with their ground state (20 atoms, 96 k-points, further k-points of its own for the field's response): 2.6 min on 16 vCPUs (Intel Xeon)."]}}